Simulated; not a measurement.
{"formula": "HfN", "space_group": "Fm-3m", "property": "an error bar on a formation energy", "method": {"name": "BEEF-vdW's ensemble, starting from the crystal as relaxed in r²SCAN", "program": "VASP 6.6.1", "settings": {"compare": "elements"}, "run_in": "BEEF-vdW", "as_run": ["Energies in BEEF-vdW, by VASP. Each spread is one standard deviation over its ensemble of functionals, with the structures and densities held.", "The crystal was relaxed again in BEEF-vdW, and its volume grew by 1.7%."], "by_quantity": ["formation energy: BEEF-vdW, with its ensemble's spread"], "in_general": "The crystal, its elements and competing phases are relaxed in BEEF-vdW, a trained functional with an ensemble of variants (Wellendorff et al., 2012). Of our 124 nonmagnetic compounds, 65% had a measured enthalpy within one spread. BEEF-vdW's formation enthalpies were 0.18 eV per atom too shallow for insulators, 0.12 for carbides, nitrides and borides, and about right for intermetallics. The spread misses errors that all variants share, as in NiO. VASP gives the energies, their parts, forces and stresses, and ASE makes the ensemble's members from the parts. Our own scripts step the structures to their minima, take differences between phases, and work out the members' spread and shares."}, "notes": ["Energies in BEEF-vdW, by VASP. Each spread is one standard deviation over its ensemble of functionals, with the structures and densities held.", "It wasn't set against any competing phase."], "structure": {"cell": {"a": 4.525}, "sites": [["Hf", "4a", 0, 0, 0], ["N", "4b", 0.5, 0.5, 0.5]], "relaxed_in": "r²SCAN", "starting_structure": "a measured one from the Crystallography Open Database"}, "values": {"formation_energy_in_BEEF-vdW_in_eV_per_atom": -1.602, "spread_of_the_formation_energy_over_BEEF-vdW's_ensemble_in_eV_per_atom": 0.238}, "notes_on_the_results": {"notes": ["The crystal was relaxed again in BEEF-vdW, and its volume grew by 1.7%.", "Formation energy: −1.602 eV per atom, with a spread of 0.238, from hcp Hf (space group P6_3/mmc) and N₂ molecules."], "on_the_method": {"uncertainty_of_the_calculation": {"formation energy": "0.24 eV per atom"}}}, "run_times": {"this_calculation": ["VASP, BEEF-vdW single point (2 atoms, 6×6×6 k-mesh, light settings): 7 s on 16 vCPUs (AMD EPYC).", "The learned potential PET-OMat, finite-difference Hessian to precondition DFT's relaxation, 2 runs (2 atoms): 8 to 9 s each on 4 vCPUs (AMD EPYC).", "VASP, BEEF-vdW relaxation, 2 runs (2 atoms, 3 steps): 29 s (2,000 k-points) and 56 s (17×17×17 k-mesh) on 16 vCPUs (AMD EPYC).", "VASP, BEEF-vdW single point with its error ensemble, 3 runs (2 atoms): from 21 s (17×17×17 k-mesh) to 3.0 min (1 k-point) on 16 vCPUs, summing to 4.6 min.", "Together these used 1.7 vCPU-hours."]}}